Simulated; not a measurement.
{"formula": "ZnGeP2", "space_group": "I-42d", "property": "relaxed structure and ground state", "method": {"name": "rev-vdW-DF2", "program": "VASP 6.6.1", "in_general": "The crystal is relaxed with density functional theory in VASP, a plane-wave PAW code, using rev-vdW-DF2, a nonlocal van der Waals functional, with spin. DFT starts from a learned potential's guess (PET-MAD or PET-OMat) where that lies near the starting structure, and from the starting structure too where the guess goes far. A few collinear magnetic orders are tried wherever a moment survives, and the relaxation keeps the starting symmetry unless such an order lowers it. All this is at 0 K, for perfectly ordered crystals, without zero-point energy, spin–orbit coupling or a Hubbard U. VASP gives the energies, forces and stresses, and our own optimiser moves the atoms and the cell, with the stress corrected for the finite cutoff."}, "structure": {"cell": {"a": 5.472, "c": 10.786}, "sites": [["Zn", "4a", 0, 0, 0], ["Ge", "4b", 0, 0, 0.5], ["P", "8d", 0.2527, 0.25, 0.125]], "relaxed_in": "rev-vdW-DF2", "starting_structure": "a measured one from the Crystallography Open Database", "before_relaxation": {"space_group": "I-42d", "cell": {"a": 5.46, "c": 10.76}, "sites": [["Zn", "4a", 0, 0, 0], ["Ge", "4b", 0, 0, 0.5], ["P", "8d", 0.264, 0.25, 0.125]]}}, "values": {"volume_Å3_per_atom": 20.19, "density_g_per_cm3": 4.11, "formation_energy_eV_per_atom": -0.219, "band_gap_eV": 1.13, "least_direct_gap_eV": 1.21, "magnetic_order": "none"}, "measured": ["Measured at an unlisted temperature: a = 5.460 Å and c = 10.760 Å (Pfister, Acta Crystallographica 11, 221, 1958; COD 2310649). The relaxed volume is 0.7% larger. In the measured cell, the relaxed fractional coordinates put every atom within 0.07 Å of its measured place."], "notes_on_the_results": {"notes": ["Relaxed ZnGeP₂: space group I-42d, 8 atoms in the primitive cell, 20.19 Å³ per atom, 4.11 g/cm³", "Neighbours: Zn has 4 P at 2.37 Å [ZnP₄ tetrahedron]. Ge has 4 P at 2.35 Å [GeP₄ tetrahedron]. P has 2 Ge at 2.35 Å and 2 Zn at 2.37 Å. The shortest Zn–Zn distance is 3.84 Å, Zn–Ge 3.84 Å and Ge–Ge 3.84 Å.", "Formation energy: −0.219 eV per atom, from hcp Zn (space group P6_3/mmc), Ge (space group Fd-3m) and black P (space group Cmce; measured enthalpies start from red P or else from white P, which lies higher).", "Magnetism: no moments survive from a start with parallel spins.", "Band gap (rev-vdW-DF2): 1.13 eV, indirect, from Γ to the zone-boundary point k = (0.5, 0.5, 0). The least direct gap is 1.21 eV, at Γ. Here k is in the reciprocal axes of the conventional cell."]}, "run_times": {"this_calculation": ["VASP, rev-vdW-DF2 single point, 2 runs (8 atoms): 29 s (32 k-points, spin-polarised, light settings) and 37 s (147 k-points) on 16 vCPUs (AMD EPYC).", "The learned potential PET-OMat, finite-difference Hessian to precondition DFT's relaxation (8 atoms): 9 s on 4 vCPUs (AMD EPYC).", "VASP, rev-vdW-DF2 relaxation (8 atoms, 32 k-points, 3 steps): 54 s on 16 vCPUs (AMD EPYC).", "VASP, rev-vdW-DF2 single point with band energies (8 atoms, 75 k-points, bands at 87 k-points): 55 s on 16 vCPUs (AMD EPYC).", "Together these used 47 vCPU-minutes."]}}